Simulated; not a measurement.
{"molecule": "Sc(NH2)2", "what": "How diamidoscandium ionises, takes up an electron and breaks into ions, in the gas", "formula": "H4N2Sc", "ligands": {"NH2": "amido"}, "about": "Each species is calculated as one molecule in vacuum, in its lowest form found. Molecules are chosen to fill series, and some have never been made.", "series": ["The ions of M(NH2)2, in the gas", "The ions of ScX2, in the gas", "The ions of Sc(NH2)ₙ, in the gas", "Ions by the loss of NH2 from M(NH2)2, in the gas", "Ions by the loss of X from ScX2, in the gas", "Ions by the loss of NH2 from Sc(NH2)ₙ, in the gas"], "method": {"program": "PySCF 2.15.1, with density fitting. Our own code converges most of its orbitals, by direct minimisation, moves the atoms, and does some of its sums in a faster order.", "structures": "Relaxed in ωB97X-D3(BJ) and def2-TZVP (def2-SVP on C and H past 12 atoms), with core potentials beyond Kr, and with diffuse s and p functions for an anion. Differences of its forces gave the harmonic vibrations. Hirshfeld's charges and spins rest on spherical, spin-restricted Hartree–Fock atoms in their ground configurations, with fractional fillings.", "search": "A neutral's shapes, conformers and spins were searched with the learned potential OrbMol-v2, and then with DFT. Each ion was relaxed in its likely spins, first in def2-SVP, from the neutral's structure, from forms that the potential proposed and, with up to 8 atoms, from stretched and bent ones. It's the lowest form that any start reached, even if its bonds changed. Other isomers weren't searched for, and may lie lower.", "energies": "Differences of single points on those structures, with all electrons and scalar relativity (X2C), in x2c-TZVPPall with diffuse s, p and d functions (on H, x2c-TZVPall with a diffuse s). Each electronic state is the lowest found in ωB97X-D3(BJ), and the other methods start from it. Open shells are unrestricted, and so is a singlet where that was found to lower it. The main method is ωB97M-V, whose VV10 term is added after convergence, and B2GP-PLYP is a double hybrid. Each species has the spin that is lowest in ωB97M-V, unless all three other functionals put another lower. PBE0, and r²SCAN more so, tend to spread a hole or an extra electron too widely, which makes such ions too stable. An anion counts only if it holds its electron, in ωB97M-V and at its own structure, since the energy of one that doesn't depends on the basis.", "CCSD(T)": "On BHandHLYP's determinant of the same state, in x2c-QZVPPall with diffuse s to f functions (on H, x2c-TZVPPall with diffuse s and p). The empty orbitals are cut to the natural ones with fillings over about 10⁻⁴, and MP2 adds the rest. The valence is correlated, with the outer core of groups 1 to 12 and the filled d shell of groups 13 and 14. It isn't extrapolated to a complete basis.", "shared_terms": "Every method's value includes the same spin–orbit shift, from two-component X2C with Boettger's screening, in a split-valence basis, with 30% exact and 70% non-collinear Slater exchange, whose spin part is scaled where a transition metal's spin would otherwise change. In tests that scaling itself lowered a state by up to 0.14 eV (2% of an ionisation energy), and which states had it isn't recorded. The shift can also miss much of a degenerate level's lowering, which matters most in small radicals of heavy metals. Adiabatic values and thresholds are for 0 K, with the same unscaled zero-point energies. Vertical ones have none. An affinity is positive where the anion lies below the neutral.", "neutrals_whose_search_was_refined_in_PBE0-D3(BJ)_in_dft": ["Sc(NH2)2", "NH2"]}, "checks_against_measurements": ["On 24 measured vertical ionisation energies of transition metals' compounds (d⁰ and d¹⁰ halides and oxides, metallocenes and two carbonyls), ωB97M-V is off by a mean of 0.22 eV (2.3%), which passes the limit of 5% that was set beforehand, as do its trends. It had no case like this one, so this counts as unchecked.", "On 23 measured adiabatic ionisation energies of transition metals' compounds (small oxides, carbonyls, Cp compounds and three monofluorides), ωB97M-V is off by a mean of 0.22 eV (2.9%), which passes the limit of 5% that was set beforehand, as do its trends. It had no case like this one, so this counts as unchecked.", "On 36 measured adiabatic electron affinities of transition metals' compounds (mostly oxides and carbonyls, with only two halides), ωB97M-V is off by a mean of 0.20 eV (9.8%), which passes the limit of 12% that was set beforehand, as do its trends. It had no case like this one, so this counts as unchecked.", "On 14 measured vertical detachment energies (two thirds of them of metal halides' closed-shell anions), ωB97M-V is off by a mean of 0.13 eV (2.7%), but that is too few to judge. It gave no value for 1 more. Its mean signed error is -2.0%, and its largest is 0.22 eV. Its differences between related molecules are 17% off, and 5 of the 5 that are clearly not zero have the right sign. The other methods' mean errors are PBE0-D3(BJ) 11.1% on 14, r²SCAN-D4 15.0% on 14, B2GP-PLYP-D3(BJ) 5.4% on 14, CCSD(T) 1.2% on 14.", "On 16 measured thresholds of dissociative ionisation (of halomethanes, three hydrides and three carbonyls), ωB97M-V is off by a mean of 0.25 eV (2.1%), which passes the limit of 3% that was set beforehand, as do its trends. It had no case like this one, so this counts as unchecked.", "Vertical affinities and the other thresholds have no check of their own."], "check_of_the_search": "120 of these molecules, of up to 25 atoms, were drawn at random and calculated again from other starts, with twice the search. Of 63 main-group ones, 59 kept their ionisation energies and adiabatic affinity within 0.05 eV (about 0.5% of an ionisation energy), and in 1 a value changed by over 0.2 eV or only one search found the ion. Of 57 with a transition metal, 54 kept their ionisation energies and adiabatic affinity within 0.05 eV (about 0.5% of an ionisation energy), and in none a value changed by over 0.2 eV or only one search found the ion.", "check_in_a_second_code": "Psi4 1.11 repeated ωB97M-V's single points for 56 small molecules drawn at random, from its own first guess and with no search for the electronic state. Of 99 adiabatic ionisation energies and affinities, 88 agree within 0.02 eV (about 0.2% of an ionisation energy, or 1% of an affinity), and 9 differ by over 0.1 eV. In 8 of those Psi4's total energies are the higher, as they would be if it stopped in a higher state. The median difference is 0.3 meV. ", "doubts": ["Some of these results are doubtful; see the notes after them."], "ionisation": {"vertical_ionisation_energy": {"eV": {"ωB97M-V": 5.81, "PBE0-D3(BJ)": 5.85, "r²SCAN-D4": 5.74, "B2GP-PLYP-D3(BJ)": 5.88, "CCSD(T)": 5.93}, "agreement": "They agree on its sign, and span 0.19 eV (3% of ωB97M-V's).", "of_which_eV": {"spin–orbit": 0.0}}, "adiabatic_ionisation_energy": {"eV": {"ωB97M-V": 5.71, "PBE0-D3(BJ)": 5.74, "r²SCAN-D4": 5.63, "B2GP-PLYP-D3(BJ)": 5.8, "CCSD(T)": 5.85}, "agreement": "They agree on its sign, and span 0.22 eV (4% of ωB97M-V's).", "of_which_eV": {"zero-point": 0.04, "spin–orbit": 0.0}}, "the_ion's_relaxation_from_the_neutral's_structure_in_ωB97M-V_eV": -0.14, "the_orbital_that_is_emptied_in_ωB97M-V": {"percent_on": {"Sc 4s": 59, "Sc 3d": 24, "beyond the free atoms' filled and partly filled shells": 15}, "rms_radius_Å": 1.8, "without_that_electron_it_is_a": "singlet"}}, "attachment": {"vertical_electron_affinity": {"eV": {"ωB97M-V": 0.56, "PBE0-D3(BJ)": 0.49, "r²SCAN-D4": 0.42, "B2GP-PLYP-D3(BJ)": 0.57, "CCSD(T)": 0.75}, "agreement": "They agree on its sign, and span 0.33 eV (59% of ωB97M-V's).", "of_which_eV": {"spin–orbit": 0.0}}, "adiabatic_electron_affinity": {"eV": {"ωB97M-V": 0.63, "PBE0-D3(BJ)": 0.55, "r²SCAN-D4": 0.47, "B2GP-PLYP-D3(BJ)": 0.64, "CCSD(T)": 0.82}, "agreement": "They agree on its sign, and span 0.35 eV (56% of ωB97M-V's).", "of_which_eV": {"zero-point": 0.05, "spin–orbit": 0.0}}, "anion's_vertical_detachment_energy": {"eV": {"ωB97M-V": 0.61, "PBE0-D3(BJ)": 0.54, "r²SCAN-D4": 0.46, "B2GP-PLYP-D3(BJ)": 0.62, "CCSD(T)": 0.81}, "agreement": "They agree on its sign, and span 0.35 eV (57% of ωB97M-V's).", "of_which_eV": {"spin–orbit": 0.0}}, "the_ion's_relaxation_from_the_neutral's_structure_in_ωB97M-V_eV": -0.03, "the_extra_electron's_orbital_in_the_relaxed_anion_in_ωB97M-V": {"percent_on": {"Sc 4s": 61, "Sc 3d": 15, "beyond the free atoms' filled and partly filled shells": 19}, "rms_radius_Å": 2.6, "without_that_electron_it_is_a": "doublet"}}, "breaking": {"a_threshold_is": "The least energy that an electron has to bring, for two parts at rest in their lowest forms. An ion can appear later than that, since no barrier or rate of breaking is calculated, and attachment happens only at the molecule's resonances, which aren't calculated either. A negative threshold means that the step gives out energy. To break a bond into neutrals or an ion pair, an electron usually has to excite the molecule first, which can take several eV more than the energy given. Only the breaks that are listed were calculated, and another, such as one within a ligand or the loss of H2 or HX, may need less.", "breaks": [{"parts": [{"species": "Sc(NH2)", "name": "amidoscandium", "spins": {"Sc(NH2)": "singlet", "Sc(NH2)⁺": "doublet", "Sc(NH2)⁻": "doublet"}, "in_ωB97M-V_eV": {"adiabatic ionisation energy": 6.07, "adiabatic electron affinity": 0.43}}, {"species": "NH2", "name": "amino radical", "spins": {"NH2": "doublet", "NH2⁺": "triplet", "NH2⁻": "singlet"}, "in_ωB97M-V_eV": {"adiabatic ionisation energy": 11.11, "adiabatic electron affinity": 0.67}}], "thresholds": [{"bond dissociation energy at 0 K": "Sc(NH2)2 → Sc(NH2) + NH2", "eV": {"ωB97M-V": 3.79, "PBE0-D3(BJ)": 3.92, "r²SCAN-D4": 3.91, "B2GP-PLYP-D3(BJ)": 3.95, "CCSD(T)": 3.85}, "agreement": "They agree on its sign, and span 0.16 eV (4% of ωB97M-V's).", "of_which_eV": {"zero-point": -0.15, "spin–orbit": 0.0}}, {"dissociative ionisation": "e⁻ + Sc(NH2)2 → Sc(NH2)⁺ + NH2 + 2 e⁻", "eV": {"ωB97M-V": 9.85, "PBE0-D3(BJ)": 9.88, "r²SCAN-D4": 9.78, "B2GP-PLYP-D3(BJ)": 10.14, "CCSD(T)": 10.33}, "agreement": "They agree on its sign, and span 0.55 eV (6% of ωB97M-V's).", "of_which_eV": {"zero-point": -0.13, "spin–orbit": 0.0}, "dissociation_energy_of_Sc(NH2)2⁺_into_these_in_ωB97M-V_eV": 4.15}, {"dissociative ionisation": "e⁻ + Sc(NH2)2 → Sc(NH2) + NH2⁺ + 2 e⁻", "eV": {"ωB97M-V": 14.9, "PBE0-D3(BJ)": 15.02, "r²SCAN-D4": 14.99, "B2GP-PLYP-D3(BJ)": 15.03, "CCSD(T)": 14.97}, "agreement": "They agree on its sign, and span 0.13 eV (1% of ωB97M-V's).", "of_which_eV": {"zero-point": -0.21, "spin–orbit": 0.0}, "dissociation_energy_of_Sc(NH2)2⁺_into_these_in_ωB97M-V_eV": 9.19}, {"dissociative attachment": "e⁻ + Sc(NH2)2 → Sc(NH2)⁻ + NH2", "eV": {"ωB97M-V": 3.36, "PBE0-D3(BJ)": 3.39, "r²SCAN-D4": 3.41, "B2GP-PLYP-D3(BJ)": 3.54, "CCSD(T)": 3.48}, "agreement": "They agree on its sign, and span 0.18 eV (5% of ωB97M-V's).", "of_which_eV": {"zero-point": -0.17, "spin–orbit": 0.0}, "dissociation_energy_of_Sc(NH2)2⁻_into_these_in_ωB97M-V_eV": 3.99}, {"dissociative attachment": "e⁻ + Sc(NH2)2 → Sc(NH2) + NH2⁻", "eV": {"ωB97M-V": 3.12, "PBE0-D3(BJ)": 3.38, "r²SCAN-D4": 3.38, "B2GP-PLYP-D3(BJ)": 3.3, "CCSD(T)": 3.12}, "agreement": "They agree on its sign, and span 0.26 eV (8% of ωB97M-V's).", "of_which_eV": {"zero-point": -0.16, "spin–orbit": 0.0}, "dissociation_energy_of_Sc(NH2)2⁻_into_these_in_ωB97M-V_eV": 3.75}, {"ion pair": "e⁻ + Sc(NH2)2 → Sc(NH2)⁺ + NH2⁻ + e⁻", "eV": {"ωB97M-V": 9.18, "PBE0-D3(BJ)": 9.34, "r²SCAN-D4": 9.25, "B2GP-PLYP-D3(BJ)": 9.49, "CCSD(T)": 9.61}, "agreement": "They agree on its sign, and span 0.43 eV (5% of ωB97M-V's).", "of_which_eV": {"zero-point": -0.14, "spin–orbit": 0.0}}]}], "notes": ["In ωB97M-V the lowest dissociative ionisation here is e⁻ + Sc(NH2)2 → Sc(NH2)⁺ + NH2 + 2 e⁻, at 9.85 eV. It's the lowest in the other methods too.", "In ωB97M-V the lowest dissociative attachment here is e⁻ + Sc(NH2)2 → Sc(NH2) + NH2⁻, at 3.12 eV. It's the lowest in the other methods too."]}, "structures": [{"species": "Sc(NH2)2", "spin": "doublet", "⟨S²⟩_in_ωB97M-V": 0.75, "in_ωB97X-D3(BJ)": {"parts": [{"part": "Sc", "count": 1, "Hirshfeld_charge_e": 0.49, "Hirshfeld_spin": 0.95}, {"part": "NH2", "count": 2, "distances_Å": {"Sc–N": 1.976}, "Hirshfeld_charge_e": -0.25, "Hirshfeld_spin": 0.02}], "angles_degrees": {"N–Sc–N": [123]}, "zero_point_energy_eV": 1.3, "harmonic_wavenumbers_cm⁻¹": "118 149 214 358 431 477 485 638 658 1549 1553 3540 3541 3631 3631", "atoms_Å": "Sc 0.000 0.000 0.000; N -0.338 -0.183 -1.938; H 0.364 -0.039 -2.656; H -1.202 -0.426 -2.405; N -1.401 -0.290 1.362; H -2.378 -0.513 1.221; H -1.245 -0.231 2.363"}}, {"species": "Sc(NH2)2⁺", "spin": "singlet", "spins_relaxed": ["singlet", "triplet"], "starts_relaxed": {"by the learned potential": 26, "by DFT": 6}, "in_ωB97X-D3(BJ)": {"parts": [{"part": "Sc", "count": 1, "Hirshfeld_charge_e": 1.18}, {"part": "NH2", "count": 2, "distances_Å": {"Sc–N": 1.905}, "Hirshfeld_charge_e": -0.09}], "angles_degrees": {"N–Sc–N": [112]}, "zero_point_energy_eV": 1.339, "harmonic_wavenumbers_cm⁻¹": "160 208 254 409 492 597 618 737 746 1545 1556 3525 3531 3607 3608", "atoms_Å": "Sc 0.000 0.000 0.000; N -1.208 0.274 -1.447; H -2.223 0.317 -1.448; H -0.897 0.407 -2.405; N 1.817 0.009 -0.574; H 2.669 -0.112 -0.035; H 2.085 0.149 -1.544"}}, {"species": "Sc(NH2)2⁻", "spin": "singlet", "spins_relaxed": ["singlet", "triplet"], "electronic_energies_of_other_low_spins_over_this_one_eV": {"triplet": {"ωB97M-V": 0.69, "PBE0-D3(BJ)": 0.45, "r²SCAN-D4": 0.26, "B2GP-PLYP-D3(BJ)": 0.71}}, "starts_relaxed": {"by the learned potential": 44, "by DFT": 10}, "in_ωB97X-D3(BJ)": {"parts": [{"part": "Sc", "count": 1, "Hirshfeld_charge_e": -0.29}, {"part": "NH2", "count": 2, "distances_Å": {"Sc–N": 2.005}, "Hirshfeld_charge_e": -0.35}], "angles_degrees": {"N–Sc–N": [125]}, "zero_point_energy_eV": 1.254, "harmonic_wavenumbers_cm⁻¹": "95 135 136 315 320 327 378 584 601 1531 1532 3500 3500 3634 3635", "atoms_Å": "Sc 0.000 0.000 0.000; N -0.308 -0.145 -1.976; H 0.491 0.020 -2.586; H -1.107 -0.355 -2.558; N -1.403 -0.269 1.407; H -2.387 -0.500 1.396; H -1.118 -0.155 2.377"}}], "notes_on_the_results": {"doubts": ["ωB97M-V is 0.48 eV from CCSD(T) for e⁻ + Sc(NH2)2 → Sc(NH2)⁺ + NH2 + 2 e⁻ (and over 0.35 eV for 1 more threshold), so the main value is unsure.", "In the reference determinant of CCSD(T), Sc(NH2) is a mixture of spins (⟨S²⟩ is 0.28, against 0.00 for a pure singlet), which makes CCSD(T) and B2GP-PLYP-D3(BJ) less sure."]}, "run_times": ["ωB97X-D3(BJ) relaxations of a neutral species, with its vibrations, and its single points in four functionals and with spin–orbit coupling, and its ions at that structure, its Hartree–Fock orbitals and its dipole in small fields, in PySCF, 3 runs (3 to 7 atoms): 36 to 307 s each on 4 vCPUs (AMD EPYC, Intel Xeon).", "CCSD(T) in a quadruple-zeta basis, in PySCF, 3 runs (7 atoms): 39 to 333 s each on 8 vCPUs (AMD EPYC, Intel Xeon).", "search over the ions' shapes, conformers and spins, with the learned potential OrbMol-v2, 3 runs (3 to 7 atoms): 11 to 44 s each on 4 vCPUs (AMD EPYC).", "ωB97X-D3(BJ) relaxations of a cation, with its vibrations, and its single points in four functionals and with spin–orbit coupling, in PySCF, 3 runs (3 to 7 atoms): 22 to 273 s each on 4 vCPUs (AMD EPYC).", "ωB97X-D3(BJ) relaxations of an anion, with its vibrations, and its single points in four functionals and with spin–orbit coupling, in PySCF, 3 runs (3 to 7 atoms): 26 to 575 s each on 4 vCPUs (AMD EPYC).", "search over shapes, conformers and spins, with the learned potential OrbMol-v2 (4 atoms): 13 s on 4 vCPUs (AMD EPYC).", "CCSD(T) in a quadruple-zeta basis, in PySCF, 6 runs (3 to 4 atoms): 9 to 171 s each on 4 vCPUs (AMD EPYC)."]}